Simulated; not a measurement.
{"formula": "MgZnO2", "space_group": "Pmc2_1", "property": "point defect", "of": {"defect": "Mg on Zn's site"}, "method": {"name": "HSE06 supercell at one k-point, with the atoms relaxed from where r²SCAN left them after a search in PBEsol, and corrected for its size, with r²SCAN's changes of energy in a larger supercell of 160 atoms", "program": "VASP 6.6.1, with our DFT code for the band gap and the permittivities, and pydefect 0.10.1 for the correction", "known_error": "This sort of defect wasn't checked systematically, but donors' levels deeper than 0.1 eV were 0.3 eV from measured ones on average, and anion vacancies' 0.5 eV; those tests had no larger supercell and no relaxation in the hybrid."}, "notes": ["Charges from +2 to −2 were calculated, in a supercell of 64 atoms whose images lie 10.0 Å apart. There, at one mean-value k-point, away from Γ, VASP relaxed 23 defect structures with PBEsol, and then, with r²SCAN, the best at each charge that the defect held. A relaxation stops, often at its first step in the second functional, once it is predicted to gain under 4 meV more in the first or 8 meV in the second, and that gain is counted. One that runs out of steps may have up to 50 meV left. The size correction (after Kumagai and Oba) uses a static permittivity of 6.5 to 7.7 by axis.", "An electron that might trap itself beside it wasn't sought. Only the nearest neighbours are listed, so longer bonds may be left out.", "The remaining notes are on the crystal's structure and ground state.", "The gap in r²SCAN is typically 20 to 30% too narrow, by our tests."], "caution": "Some of these results are doubtful; see the notes after them.", "values": {"host_band_gap_eV": 3.86, "stable_charges": [0], "transition_levels": []}, "structure": {"cell": {"a": 3.265, "b": 5.614, "c": 5.153}, "sites": [["Mg", "2a", 0, 0.1706, 0], ["Zn", "2b", 0.5, 0.3329, 0.5002], ["O", "2a", 0, 0.1638, 0.6163], ["O", "2b", 0.5, 0.3324, 0.1146]], "relaxed_in": "r²SCAN", "starting_structure": "an ordered model of a disordered alloy, made by putting other elements into a structure from the Materials Project or the Crystallography Open Database and relaxing it with the learned potential PET-OMat"}, "ground_state": {"method": "r²SCAN", "program": "our DFT code", "energy_above_hull_meV_per_atom": 51, "magnetic_order": "none"}, "notes_on_the_results": {"notes": ["VASP then relaxed the perfect cell and two of the defect's structures in HSE06, on the same lattice. The perfect cell's atoms moved by up to 0.01 Å, which gained 0.00 eV, and the defect's structures were given the same moves beforehand. The valence-band top is the perfect cell's highest level, moved by r²SCAN's step from its k-point to the true top, and the gap of 3.9 eV is HSE06's by our DFT code.", "With r²SCAN, VASP also relaxed the states that are stable or nearly so in a larger supercell, of 160 atoms whose images lie 13.1 Å apart, and corrected them likewise. That changed their energies by 0.00 eV at 0. HSE06 wasn't run in that cell, and its energies at those charges are given the same changes.", "The defect is neutral at every Fermi level, with no level found in the gap. No positive state was found to be stable in the gap. No negative state was found to be stable in the gap.", "Counting from the valence-band top, the study from r²SCAN's energies, in the same gap, has no level in the gap.", "At a charge of 0, it has 4 O at 1.96 Å, where Zn had 4 O at 1.98 Å.", "The defect's own relaxation in HSE06 gained 0.02 eV at +2 and 0.00 eV at 0.", "HSE06 often makes so wide a gap too narrow, by a few tenths of an eV or, in the widest, by over 2 eV, so levels may lie further from one edge or both than is given, and one just inside the true gap may be missed.", "Another form of this crystal is 1 meV per atom lower, so this one may be unstable to a distortion that this supercell can't hold."]}, "run_times": {"this_property": ["Our DFT code, r²SCAN single point (8 atoms, 90 k-points): 12 s on 4 vCPUs (Intel Xeon).", "Our DFT code, HSE06 single point with band energies (8 atoms, 108 k-points, bands at 4 k-points): 38 s on 16 vCPUs (AMD EPYC).", "Our DFT code, r²SCAN single point with band energies (8 atoms, 250 k-points, bands at 4 k-points): 14 s on 4 vCPUs (Intel Xeon).", "Our DFT code, r²SCAN DFPT Γ-point phonons, permittivity and Born charges with their ground state (8 atoms, 160 k-points, further k-points of its own for the field's response): 16 s on 16 vCPUs (AMD EPYC).", "pydefect, finite-size charge corrections, 25 runs: 2 to 4 s each on 4 vCPUs (AMD EPYC), summing to 56 s.", "Its runs, timed or not, include those on the perfect crystal, and the semilocal search for the defect's structures."]}}